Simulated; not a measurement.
{"formula": "V4P3", "space_group": "C2/m", "property": "magnetic ground state among collinear orders", "method": {"name": "r²SCAN", "program": "dft", "known_error": "On metals of V to Ni other than oxides and halides in our tests, it told rightly whether a magnet has a net moment or is an antiferromagnet in 82 of 96, made strong magnets' net moments 14% too large on average, and gave moments to 13 of 22 that have no magnetic order. Its competing phases and elements may have used any of our builds. Put on one zero, their energies agreed within 0.13 meV per atom in nine of ten, but about one magnetic run in fifty ended in another state."}, "notes": ["The moments are spins alone, and a site's is that within a sphere whose radius is about 0.4 of its atom's shortest bond.", "A label such as V1 counts that element's sites, in the structure's order.", "Plain r²SCAN's moments in the antiferromagnetic metals that we tested were about right where the measured ones are large, but 1 to 2 μB too high where those are about 2 μB or less. Plain r²SCAN also gives moments, small or large, to many metals that have no magnetic order."], "caution": "Some of these results are doubtful; see the notes after them.", "values": {"magnetic_order": "antiferromagnetic", "kind_of_order_is_decided_in_this_method": true, "net_moment_μB_per_formula_unit": 0.0, "site_moments_μB": {"V1": [0.94, -0.94], "V2": [0.58, -0.58], "V3": [1.25, -1.25], "V4": [0.84, -0.84], "V5": [0.66, -0.66], "P2": [0.03, -0.03], "P3": [0.04, -0.04]}, "list_of_orders": [{"order": "the ground state's order (spins opposed in all of the V2–V5 pairs at 2.61 Å, none of the V3–V5 pairs at 2.89 Å, all of the V4–V4 pairs at 2.99 Å, none of the V4–V5 pairs at 3.05 Å and none of the V1–V3 pairs at 3.09 Å)", "energy_meV_per_magnetic_atom": -22}, {"order": "spins opposed in all of the V2–V5 pairs at 2.61 Å, half of the V3–V5 pairs at 2.89 Å, none of the V4–V5 pairs at 3.05 Å and half of the V1–V3 pairs at 3.09 Å (0.4 to 1.2 μB on only 7/8 of the V)", "energy_meV_per_magnetic_atom": -9.8}, {"order": "spins opposed in none of the V3–V5 pairs at 2.89 Å, none of the V4–V4 pairs at 2.99 Å, half of the V4–V5 pairs at 3.05 Å and none of the V1–V3 pairs at 3.09 Å (0.3 to 1.2 μB on only 7/8 of the V)", "energy_meV_per_magnetic_atom": -7.0}, {"order": "spins opposed in all of the V2–V5 pairs at 2.61 Å, none of the V3–V5 pairs at 2.89 Å, none of the V4–V4 pairs at 2.99 Å, none of the V4–V5 pairs at 3.05 Å and none of the V1–V3 pairs at 3.09 Å", "energy_meV_per_magnetic_atom": 0}]}, "structure": {"cell": {"a": 13.344, "b": 3.204, "c": 8.896, "beta": 99.4}, "sites": [["V", "2a", 0, 0, 0], ["V", "2c", 0, 0, 0.5], ["V", "4i", 0.2231, 0, 0.1642], ["V", "4i", 0.3425, 0, 0.56], ["V", "4i", 0.4392, 0, 0.2714], ["P", "4i", 0.0699, 0, 0.2643], ["P", "4i", 0.1792, 0, 0.6515], ["P", "4i", 0.364, 0, 0.0144]], "relaxed_in": "r²SCAN", "starting_structure": "a guess, made by putting other elements into another crystal's structure, and relaxing or resizing it with learned potentials"}, "ground_state": {"method": "r²SCAN", "program": "dft", "energy_above_hull_meV_per_atom": 12}, "notes_on_the_results": {"notes": ["By their coarse meshes of k-points, the list's energies can be several meV off.", "The crystal lies 12 meV per atom above another structure of this formula, one from the Materials Project in space group Cmcm.", "Spins are opposed in all of the V2–V5 pairs at 2.61 Å and in all of the V2–V4 pairs at 2.76 Å. The spins form alternating (010) layers, 1.6 Å apart.", "This is the lowest state found from 80 collinear starts. The list's distances and energies, per V, are from rougher runs with fewer k-points, on one structure close to the final one. With the two compared states relaxed and with the full k-points, this state lies 14.4 meV per V below the state that parallel spins led to. Some spins of a parallel start turned over by themselves, so there is no relaxed parallel state to compare with. One of the rougher runs did end with its spins parallel on V1 and V3 with V4 opposed (0.2 to 1.2 μB on only 7/8 of the V), at +7.2 on the list's scale. The list leaves out further states, from −1.8 up."]}}